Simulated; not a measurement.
{"series": "on bare Ru(0001): BL₃ dissociates at its bond to L", "what_changes": "the ligand L", "about": "These values are gathered from the members' own records, and the series may have further members that aren't given here. A pair of members is compared in the methods that have both. The methods disagree on it if two put it in opposite orders, each by more than any stated margin, and it's otherwise too close to tell if one is within that margin. Signs are counted likewise. A percentage is null where the mean size is within the margin. Agreement between methods doesn't show that they're right.", "quantities": [{"quantity": "the barrier from the lowest earlier minimum on the surface to the saddle, in eV", "methods_and_checks": ["Plane-wave PAW DFT on slabs in the DFT code, with no zero-point terms. A learned potential proposed the structures, r²SCAN+rVV10 converged them, and any other method is a single point on those. This sort of step missed our check against measurements. Against 10 barriers from the gas to the dissociation of H₂, CH₄ and NH₃ on elemental metals, derived from experiments, r²SCAN+rVV10 was off by 0.34 eV on average (55% of their mean size), and too low in 9. Of 24 differences over 0.3 eV between those cases, r²SCAN+rVV10 had the right sign in 24, and was off by 0.26 eV (35%) on average. Most of the references are for a rigid face, where ours relaxes. That of H₂ on Ru is on the way in from the gas, where ours is a later saddle. No precursor was checked. RPBE has no dispersion term, so can put a state that dispersion binds, as it does a large adsorbed molecule, far too high. The methods' agreement is therefore also counted without it."], "members": [{"member": "Cl", "r²SCAN+rVV10": 0.02, "rev-vdW-DF2": 0.03, "RPBE": 0.04}, {"member": "H (monomer)", "r²SCAN+rVV10": 0.29, "rev-vdW-DF2": 0.31, "RPBE": 0.34}], "agreement": {"margin": 0.03, "all methods but RPBE": {"on_each_member's_sign": {"agree": 1, "disagree": 0, "too_close_to_tell": 1}, "on_each_pair's_order": {"agree": 1, "disagree": 0}}, "all methods": {"on_each_member's_sign": {"agree": 1, "disagree": 0, "too_close_to_tell": 1}, "on_each_pair's_order": {"agree": 1, "disagree": 0}}, "rev-vdW-DF2 against r²SCAN+rVV10": {"on_each_member's_sign": {"agree": 1, "disagree": 0, "too_close_to_tell": 1}, "on_each_pair's_order": {"agree": 1, "disagree": 0}, "mean_difference": 0.015, "mean_absolute_difference_as_percent_of_the_mean_size": 9.7, "mean_absolute_difference_in_changes_between_members_as_percent_of_their_mean_size": 3.7}, "RPBE against r²SCAN+rVV10": {"on_each_member's_sign": {"agree": 1, "disagree": 0, "too_close_to_tell": 1}, "on_each_pair's_order": {"agree": 1, "disagree": 0}, "mean_difference": 0.035, "mean_absolute_difference_as_percent_of_the_mean_size": 22.6, "mean_absolute_difference_in_changes_between_members_as_percent_of_their_mean_size": 11.1}}}, {"quantity": "the largest rise on the whole way from the reactants to the products, any desorption included, in eV", "methods_and_checks": ["Plane-wave PAW DFT on slabs in the DFT code, with no zero-point terms. A learned potential proposed the structures, r²SCAN+rVV10 converged them, and any other method is a single point on those. This sort of step missed our check against measurements. Against 10 barriers from the gas to the dissociation of H₂, CH₄ and NH₃ on elemental metals, derived from experiments, r²SCAN+rVV10 was off by 0.34 eV on average (55% of their mean size), and too low in 9. Of 24 differences over 0.3 eV between those cases, r²SCAN+rVV10 had the right sign in 24, and was off by 0.26 eV (35%) on average. Most of the references are for a rigid face, where ours relaxes. That of H₂ on Ru is on the way in from the gas, where ours is a later saddle. No precursor was checked. RPBE has no dispersion term, so can put a state that dispersion binds, as it does a large adsorbed molecule, far too high. The methods' agreement is therefore also counted without it."], "members": [{"member": "Cl", "r²SCAN+rVV10": 0.02, "rev-vdW-DF2": 0.03, "RPBE": 0.04}, {"member": "H (monomer)", "r²SCAN+rVV10": 0.29, "rev-vdW-DF2": 0.31, "RPBE": 0.34}], "agreement": {"margin": 0.03, "all methods but RPBE": {"on_each_member's_sign": {"agree": 1, "disagree": 0, "too_close_to_tell": 1}, "on_each_pair's_order": {"agree": 1, "disagree": 0}}, "all methods": {"on_each_member's_sign": {"agree": 1, "disagree": 0, "too_close_to_tell": 1}, "on_each_pair's_order": {"agree": 1, "disagree": 0}}, "rev-vdW-DF2 against r²SCAN+rVV10": {"on_each_member's_sign": {"agree": 1, "disagree": 0, "too_close_to_tell": 1}, "on_each_pair's_order": {"agree": 1, "disagree": 0}, "mean_difference": 0.015, "mean_absolute_difference_as_percent_of_the_mean_size": 9.7, "mean_absolute_difference_in_changes_between_members_as_percent_of_their_mean_size": 3.7}, "RPBE against r²SCAN+rVV10": {"on_each_member's_sign": {"agree": 1, "disagree": 0, "too_close_to_tell": 1}, "on_each_pair's_order": {"agree": 1, "disagree": 0}, "mean_difference": 0.035, "mean_absolute_difference_as_percent_of_the_mean_size": 22.6, "mean_absolute_difference_in_changes_between_members_as_percent_of_their_mean_size": 11.1}}}, {"quantity": "the saddle's energy from the gas, in eV", "methods_and_checks": ["Plane-wave PAW DFT on slabs in the DFT code, with no zero-point terms. A learned potential proposed the structures, r²SCAN+rVV10 converged them, and any other method is a single point on those. This sort of step missed our check against measurements. Against 10 barriers from the gas to the dissociation of H₂, CH₄ and NH₃ on elemental metals, derived from experiments, r²SCAN+rVV10 was off by 0.34 eV on average (55% of their mean size), and too low in 9. Of 24 differences over 0.3 eV between those cases, r²SCAN+rVV10 had the right sign in 24, and was off by 0.26 eV (35%) on average. Most of the references are for a rigid face, where ours relaxes. That of H₂ on Ru is on the way in from the gas, where ours is a later saddle. No precursor was checked. RPBE has no dispersion term, so can put a state that dispersion binds, as it does a large adsorbed molecule, far too high. The methods' agreement is therefore also counted without it."], "members": [{"member": "Cl", "r²SCAN+rVV10": -1.94, "rev-vdW-DF2": -1.56, "RPBE": -0.19}, {"member": "H (monomer)", "r²SCAN+rVV10": -3.0, "rev-vdW-DF2": -2.64, "RPBE": -1.98}], "agreement": {"margin": 0.03, "all methods but RPBE": {"on_each_member's_sign": {"agree": 2, "disagree": 0}, "on_each_pair's_order": {"agree": 1, "disagree": 0}}, "all methods": {"on_each_member's_sign": {"agree": 2, "disagree": 0}, "on_each_pair's_order": {"agree": 1, "disagree": 0}}, "rev-vdW-DF2 against r²SCAN+rVV10": {"on_each_member's_sign": {"agree": 2, "disagree": 0}, "on_each_pair's_order": {"agree": 1, "disagree": 0}, "mean_difference": 0.37, "mean_absolute_difference_as_percent_of_the_mean_size": 15.0, "mean_absolute_difference_in_changes_between_members_as_percent_of_their_mean_size": 1.9}, "RPBE against r²SCAN+rVV10": {"on_each_member's_sign": {"agree": 2, "disagree": 0}, "on_each_pair's_order": {"agree": 1, "disagree": 0}, "mean_difference": 1.39, "mean_absolute_difference_as_percent_of_the_mean_size": 56.1, "mean_absolute_difference_in_changes_between_members_as_percent_of_their_mean_size": 68.9}}}, {"quantity": "the adsorption energy, in eV", "methods_and_checks": ["Plane-wave PAW DFT on slabs in the DFT code, with no zero-point terms. A learned potential proposed the structures, r²SCAN+rVV10 converged them, and any other method is a single point on those. This sort of step missed our check against measurements. Against 10 barriers from the gas to the dissociation of H₂, CH₄ and NH₃ on elemental metals, derived from experiments, r²SCAN+rVV10 was off by 0.34 eV on average (55% of their mean size), and too low in 9. Of 24 differences over 0.3 eV between those cases, r²SCAN+rVV10 had the right sign in 24, and was off by 0.26 eV (35%) on average. Most of the references are for a rigid face, where ours relaxes. That of H₂ on Ru is on the way in from the gas, where ours is a later saddle. No precursor was checked. RPBE has no dispersion term, so can put a state that dispersion binds, as it does a large adsorbed molecule, far too high. The methods' agreement is therefore also counted without it."], "members": [{"member": "Cl", "r²SCAN+rVV10": -1.97, "rev-vdW-DF2": -1.59, "RPBE": -0.23}, {"member": "H (monomer)", "r²SCAN+rVV10": -3.29, "rev-vdW-DF2": -2.95, "RPBE": -2.31}], "agreement": {"margin": 0.03, "all methods but RPBE": {"on_each_member's_sign": {"agree": 2, "disagree": 0}, "on_each_pair's_order": {"agree": 1, "disagree": 0}}, "all methods": {"on_each_member's_sign": {"agree": 2, "disagree": 0}, "on_each_pair's_order": {"agree": 1, "disagree": 0}}, "rev-vdW-DF2 against r²SCAN+rVV10": {"on_each_member's_sign": {"agree": 2, "disagree": 0}, "on_each_pair's_order": {"agree": 1, "disagree": 0}, "mean_difference": 0.36, "mean_absolute_difference_as_percent_of_the_mean_size": 13.7, "mean_absolute_difference_in_changes_between_members_as_percent_of_their_mean_size": 3.0}, "RPBE against r²SCAN+rVV10": {"on_each_member's_sign": {"agree": 2, "disagree": 0}, "on_each_pair's_order": {"agree": 1, "disagree": 0}, "mean_difference": 1.36, "mean_absolute_difference_as_percent_of_the_mean_size": 51.7, "mean_absolute_difference_in_changes_between_members_as_percent_of_their_mean_size": 57.6}}}, {"quantity": "the reaction energy, in eV", "methods_and_checks": ["Plane-wave PAW DFT on slabs in the DFT code, with no zero-point terms. A learned potential proposed the structures, r²SCAN+rVV10 converged them, and any other method is a single point on those. This sort of step missed our check against measurements. Against 10 barriers from the gas to the dissociation of H₂, CH₄ and NH₃ on elemental metals, derived from experiments, r²SCAN+rVV10 was off by 0.34 eV on average (55% of their mean size), and too low in 9. Of 24 differences over 0.3 eV between those cases, r²SCAN+rVV10 had the right sign in 24, and was off by 0.26 eV (35%) on average. Most of the references are for a rigid face, where ours relaxes. That of H₂ on Ru is on the way in from the gas, where ours is a later saddle. No precursor was checked. RPBE has no dispersion term, so can put a state that dispersion binds, as it does a large adsorbed molecule, far too high. The methods' agreement is therefore also counted without it."], "members": [{"member": "Cl", "r²SCAN+rVV10": -2.92, "rev-vdW-DF2": -2.47, "RPBE": -1.01}, {"member": "H (monomer)", "r²SCAN+rVV10": -3.22, "rev-vdW-DF2": -2.85, "RPBE": -2.17}], "agreement": {"margin": 0.03, "all methods but RPBE": {"on_each_member's_sign": {"agree": 2, "disagree": 0}, "on_each_pair's_order": {"agree": 1, "disagree": 0}}, "all methods": {"on_each_member's_sign": {"agree": 2, "disagree": 0}, "on_each_pair's_order": {"agree": 1, "disagree": 0}}, "rev-vdW-DF2 against r²SCAN+rVV10": {"on_each_member's_sign": {"agree": 2, "disagree": 0}, "on_each_pair's_order": {"agree": 1, "disagree": 0}, "mean_difference": 0.41, "mean_absolute_difference_as_percent_of_the_mean_size": 13.4, "mean_absolute_difference_in_changes_between_members_as_percent_of_their_mean_size": 26.7}, "RPBE against r²SCAN+rVV10": {"on_each_member's_sign": {"agree": 2, "disagree": 0}, "on_each_pair's_order": {"agree": 1, "disagree": 0}, "mean_difference": 1.48, "mean_absolute_difference_as_percent_of_the_mean_size": 48.2, "mean_absolute_difference_in_changes_between_members_as_percent_of_their_mean_size": 286.7}}}]}